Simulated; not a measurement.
{"formula": "V3(PO4)4", "space_group": "P2_1/c", "property": "Bader charges", "method": {"name": "r²SCAN+U (U = 1 eV on V), with Bader's analysis of the density", "program": "our DFT code", "known_error": "In our tests on over 100 crystals, our DFT code's and VASP's mean charges of an element differed by 0.01 e in the median, and by about 0.3 e at most, in perchlorates, where our DFT code's match a calculation with all the electrons."}, "notes": ["Sites are numbered by element in the order of the structure's list, and are given only where an element's atoms differ by 0.05 e or more.", "A Bader charge is not an oxidation state: in a salt it's usually smaller, and in an alloy it also counts how the atoms share the space.", "Our own script averages the atoms' charges, and gives any maximum of the density on a bond between two like atoms of a non-metal or metalloid to those atoms.", "The remaining notes are on the crystal's structure and ground state.", "r²SCAN+U can choose the wrong magnetic order, or give one to a crystal that really has none.", "A U can give moments to a compound with one d electron that really has none, as it does the metal SrVO₃, and VO₂, whose ions really pair."], "values": {"mean_charges_e": {"V": 2.33, "P": 3.91, "O": -1.41}, "charges_of_unlike_sites_e": {"V1": 2.36, "V2": 2.31, "O1": -1.4, "O2": -1.46, "O3": -1.37, "O4": -1.46, "O5": -1.44, "O6": -1.38, "O7": -1.44, "O8": -1.36}, "mean_basin_volumes_Å3": {"V": 7.3, "P": 2.8, "O": 15.6}}, "structure": {"cell": {"a": 8.216, "b": 5.053, "c": 15.248, "beta": 114.4}, "sites": [["V", "2a", 0, 0, 0], ["V", "4e", 0.3197, 0.1026, 0.3028], ["P", "4e", 0.0312, 0.5027, 0.1461], ["P", "4e", 0.4289, 0.074, 0.1184], ["O", "4e", 0.0285, 0.7034, 0.935], ["O", "4e", 0.0633, 0.7241, 0.6146], ["O", "4e", 0.1247, 0.0157, 0.3208], ["O", "4e", 0.1987, 0.0836, 0.7318], ["O", "4e", 0.2467, 0.0999, 0.0351], ["O", "4e", 0.41, 0.0415, 0.2153], ["O", "4e", 0.4528, 0.6934, 0.8768], ["O", "4e", 0.4844, 0.1866, 0.8949]], "relaxed_in": "r²SCAN+U (U = 1 eV on V)", "starting_structure": "a calculated one from the Materials Project"}, "ground_state": {"method": "r²SCAN+U", "program": "our DFT code", "energy_above_hull_meV_per_atom": 23, "magnetic_order": "ferromagnetic"}, "notes_on_the_results": {"notes": ["The basins leave out 2% of the cell, where the density is under 0.001 electrons per bohr³."]}, "run_times": {"this_property": ["Our DFT code, r²SCAN+U single point with Bader charges (46 atoms, 80 k-points, spin-polarised): 1.9 min on 16 vCPUs (AMD EPYC)."]}}